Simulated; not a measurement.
{"formula": "Ca(BH4)2", "space_group": "Fddd", "property": "surface energy and band edges", "of": {"face": "(0 1 1)", "termination": "H, with B at 1.21 Å, 3 H at 1.61 Å and Ca at 2.83 Å beneath it as cut"}, "method": {"name": "r²SCAN on a slab, with HSE06 for the band edges that are marked so", "program": "dft", "known_error": "In our tests on ten faces, ionisation energies were on average 0.4 eV off in HSE06 and 0.8 in r²SCAN, and up to 1.1 and 1.7 too low (MgO), and seven faces' affinities 0.3 and 0.4 eV off on average, and up to 0.9 and 1.2; the surface energy is untested."}, "notes": ["The cut isn't flat, but goes round some atoms.", "The cut breaks 13.9 Ca–H (2.31 to 2.54 Å) bonds per nm², for the two new faces together.", "The slab is bare and stoichiometric. A learned potential (PET-OMat) chose its cut and starting positions, from which r²SCAN relaxed it, with its middle held. A reconstruction may have been missed.", "The remaining notes are on the crystal's structure and ground state.", "The gap in r²SCAN is typically 20 to 30% too narrow, by our tests."], "caution": "Some of these results are doubtful; see the notes after them.", "structure": {"origin_choice": 2, "cell": {"a": 7.356, "b": 8.741, "c": 12.969}, "sites": [["Ca", "8a", 0.125, 0.125, 0.125], ["B", "16g", 0.125, 0.125, 0.3487], ["H", "32h", 0.0118, 0.3779, 0.5449], ["H", "32h", 0.1109, 0.0125, 0.4031]], "relaxed_in": "r²SCAN", "starting_structure": "a calculated one from the Materials Project", "slab": {"atoms": 110, "thickness_A": 18.1, "surface_cell": {"a": 7.36, "b": 7.82, "gamma": 90.0}}}, "values": {"surface_energy_J_per_m2": 0.2, "ionisation_energy_eV": 8.36, "electron_affinity_eV": 2.98, "ionisation_energy_hse06_eV": 8.91, "electron_affinity_hse06_eV": 2.62, "gap_at_face_eV": 5.38, "tensile_surface_stress_averaged_over_directions_N_per_m": 0.0, "outer_atoms_move_out_from_slab_middle_A": {"H": -0.66}}, "ground_state": {"method": "r²SCAN", "program": "dft", "energy_above_hull_meV_per_atom": 0, "magnetic_order": "none"}, "notes_on_the_results": {"notes": ["Relaxing moves H atoms by up to 1.3 Å, so the values are of a face that has rearranged, and may no longer end as it was cut.", "Another cut of this face gives 0.2 J/m²."]}, "run_times": {"this_property": ["The learned potential PET-OMat, first guess at the structure, which DFT may not use (22 atoms): 9 s on 4 vCPUs (AMD EPYC).", "The learned potential PET-OMat, screening and relaxations of candidate slabs, 3 runs (at most 128 atoms): from 2.5 min (1 face) to 13 min (12 faces) on 16 vCPUs (AMD EPYC), summing to 22 min.", "r²SCAN relaxation in a fixed cell, 8 runs (9 k-points, cell with vacuum): from 9 s (44 atoms, 4 steps) to 31 s (110 atoms, 6 steps) on 16 vCPUs (AMD EPYC), summing to 2.5 min.", "r²SCAN single point, 10 runs (cell with vacuum): from 5 s (44 atoms, 6 k-points) to 20 s (110 atoms, 9 k-points) on 16 vCPUs (AMD EPYC), summing to 1.8 min.", "r²SCAN single point, 5 runs: from 8 s (22 atoms, 4×4×4 k-mesh) to 22 s (66 atoms, 4 k-points, cell with vacuum) on 4 vCPUs (AMD EPYC), summing to 63 s.", "r²SCAN single point with band energies, 4 runs (cell with vacuum): from 32 s (66 atoms, 16 k-points, bands at 38 k-points) to 34 s (110 atoms, 9 k-points, bands at 16 k-points) on 16 vCPUs (AMD EPYC), summing to 2.2 min.", "r²SCAN single point with band energies, 2 runs (22 atoms, bands at 1 k-point): 6 s (32 k-points) and 6 s (45 k-points) on 4 vCPUs (AMD EPYC).", "HSE06 single point, 5 runs: from 7 s (22 atoms, 32 k-points) to 33 s (66 atoms, 4 k-points, cell with vacuum) on 16 vCPUs (AMD EPYC), summing to 2.0 min.", "Together these used 8.2 vCPU-hours.", "These runs were for 4 cuts of its faces together."]}}